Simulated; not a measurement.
{"fragment": "Ta(N(CH3)2)3", "formula": "TaC6H18N3", "face": "TaSi₂(10-12)", "about": "Part of a network of reactions for the thermal atomic layer deposition of TaSi2 on itself. The slab was cut from the crystal at rev-vdW-DF2's lattice (a = 4.800, c = 6.586 Å), and is 7.6 Å thick, with its lowest 52% of atoms held and Si outermost. In rev-vdW-DF2 it had the lowest surface energy of 24 endings of 6 low-index faces that aren't polar, each in its smallest cell, at chemical potentials midway between those of the film's equilibria with its two neighbouring solids. In rev-vdW-DF2's tests of this slab with Cl, CO and an adatom, a finer k-mesh than the energies' moved an energy of adsorption by up to 0.009 eV (0.6%), a wider cell (where the site was the same) by 0.01 eV (0.7%), and more held layers by 0.06 eV (3.8%), where the percentages are of those energies' mean size.", "method": "Plane-wave PAW DFT. rev-vdW-DF2 made the structures and vibrations, from starts that learned potentials proposed, and r²SCAN+rVV10, optB88-vdW and RPBE are single points on those structures. optB88-vdW is close kin to rev-vdW-DF2, so their agreement shows little, and RPBE has no dispersion, so it binds large fragments too weakly. A star marks what is adsorbed. Each fragment is alone in its cell on a clean face, where a film that grows is crowded and rough. Energies are electronic, with no zero-point energy unless they say so. The slab is Ta36Si80, with its lowest 60 atoms held, in a cell of 2.04 nm² by 25 Å, with a dipole correction. Its k-mesh is 2×2 shifted for structures and 2×2 shifted for energies, which are extrapolated from a Gaussian smearing of 0.2 eV. Each energy had a search for lower electronic states. rev-vdW-DF2's also tested for a magnet, and the other methods have spin only where it found one. Free molecules and solids were relaxed in rev-vdW-DF2 too, in cells and meshes of their own, and each method has one cutoff for them and the slab. Atoms count as bonded within 1.22 times the sum of their covalent radii plus 0.1 Å, and hollows of different stacking aren't told apart. Wavenumbers are with the slab held still, so by the reduced mass the stretch of a bond to one of its atoms is too low, by up to about half where that atom is much the lighter.", "search": "The learned potential PET-MAD relaxed 112 starts, which were made by docking it at random sites. It then tried 96 changes to the lowest. Another learned potential relaxed 144 more starts. DFT relaxed 4 of the proposed structures.", "known_errors": ["Against 9 binding energies of H, O and small molecules on Ru, Rh and Ir, derived from measurements, the mean absolute error was 0.33 eV (29% of the mean size) in rev-vdW-DF2, 0.49 (43%) in r²SCAN+rVV10, 0.33 (29%) in optB88-vdW and 0.29 (25%) in RPBE. In rev-vdW-DF2, all of them were too strong. RPBE's error is mostly that of NH₃ and two alkanes, which it binds too weakly or not at all. In rev-vdW-DF2, 7 differences between them of over 0.2 eV (0.61 on average) were 25% off, and 100% had the right sign. So rev-vdW-DF2 missed our pass mark (0.2 eV and 25%, with differences under 50% off and 85% right in sign). Trends between faces are barely tested. No measured case had a halogen, a precursor or a large ligand, or was on Mo or a compound.", "In all 26 whole reactions that were checked against tabulated enthalpies (of metal halides, carbonyls and RuO₄), all four methods put the way from the gaseous precursor to the film too far uphill, by a mean 1.6 to 1.9 eV a molecule (47% to 57% of the mean size). Their spread doesn't show this error, and how it's shared among the steps is unknown.", "A random 75 early fragments were searched again, about three times as hard and from another seed. In rev-vdW-DF2 that found a state over 0.1 eV lower (3% of a mean formation energy) in 6 of them, by at most 0.8 eV. The larger ones among them had had about 50 to 65 starts on PET-MAD, where later ones have 112."], "first_starts_that_became_something_else_on_PET-MAD": {"Ta(N(CH3)2)2* + N(CH3)2*": 2}, "formation_energy_eV": {"reaction": "Ta(solid) + 6 CH4(g) + 3 NH3(g) → Ta(N(CH3)2)3* + 7.5 H2(g)", "rev-vdW-DF2": 2.5, "r²SCAN+rVV10": 2.91, "optB88-vdW": 2.29, "RPBE": 5.6, "range": "3.31 eV, 100% of their mean size (0.62 eV without RPBE)", "signs": "agree"}, "in_rev-vdW-DF2": {"bonded": "Ta to 5 Si and 2 Ta; N to 1 Si (×2)", "bonds_to_the_slab_Å": {"Ta1–Si(s)": [2.54, 2.68, 2.78, 2.79, 2.83], "Ta1–Ta(s)": [3.22, 3.27], "N15–Si(s)": [1.84], "N24–Si(s)": [1.83]}, "own_bonds_Å": {"Ta1–N6": 2.03, "C2–N6": 1.46, "N6–C7": 1.46, "Ta1–N15": 2.52, "C11–N15": 1.48, "N15–C16": 1.47, "Ta1–N24": 2.54, "C20–N24": 1.48, "N24–C25": 1.47}, "bader_charge_e": -0.37, "bader_charges_e": {"Ta1": 1.47, "C2": 0.33, "N6": -1.1, "C7": 0.34, "C11": 0.29, "N15": -1.37, "C16": 0.3, "C20": 0.29, "N24": -1.37, "C25": 0.31}, "work_function_eV": {"clean": 4.95, "with_it": 4.0}, "d_band_centre_of_the_bonded_atoms_when_clean_eV": 0.62, "largest_move_of_a_slab_atom_Å": 0.36, "poses_and_their_eV_above_it_on_the_structures_mesh": [["Ta to 5 Si and 2 Ta; N to 1 Si (×2)", 0.0], ["Ta to 5 Si and 2 Ta; N to 1 Si (×3)", 0.19], ["Ta to 4 Si and 2 Ta; N to 1 Ta (×2)", 0.6], ["Ta to 3 Si and 2 Ta; N to 1 Si (×2)", 0.64]], "structure_Å": "Ta1 0.00 0.00 1.05; C2 0.01 -0.03 4.11; H3 0.48 0.77 4.72; H4 -0.74 -0.52 4.75; H5 0.79 -0.76 3.85; N6 -0.60 0.54 2.91; C7 -1.61 1.51 3.33; H8 -2.13 1.96 2.48; H9 -1.14 2.32 3.93; H10 -2.37 1.02 3.98; C11 -1.41 -2.61 2.71; H12 -1.16 -2.37 3.75; H13 -1.72 -3.68 2.67; H14 -2.26 -1.99 2.38; N15 -0.24 -2.39 1.83; C16 0.90 -3.18 2.32; H17 0.62 -4.25 2.39; H18 1.75 -3.10 1.63; H19 1.20 -2.84 3.33; C20 2.45 1.75 2.69; H21 3.48 2.15 2.66; H22 2.19 1.52 3.73; H23 1.76 2.52 2.31; N24 2.35 0.53 1.85; C25 3.24 -0.50 2.40; H26 2.94 -0.76 3.43; H27 4.29 -0.15 2.42; H28 3.20 -1.41 1.78; Si(s) -0.18 0.05 -1.62; Ta(s) 0.61 2.57 -0.79; Ta(s) -2.56 -0.90 -0.77; Si(s) 1.63 -1.44 -0.68; Si(s) 2.44 0.93 0.07; Si(s) -0.71 -2.56 0.06; Si(s) -1.77 1.50 0.02"}, "run_times": ["a search for a fragment's poses with the learned potential PET-MAD (144 atoms): 1,011 s on 16 vCPUs (AMD EPYC).", "relaxations with a learned potential, and not DFT (144 atoms): 29 s on one shared H100.", "rev-vdW-DF2 relaxation of a slab, 5 runs (116 to 144 atoms): 125 to 1,619 s each on 16 vCPUs (AMD EPYC, Intel Xeon).", "rev-vdW-DF2 single point on a slab, with a search for lower electronic states, 3 runs (116 to 144 atoms): 76 to 493 s each on 16 vCPUs (AMD EPYC, Intel Xeon).", "r²SCAN+rVV10 single point on a slab, with a search for lower electronic states, 2 runs (116 to 144 atoms): 197 to 307 s each on 16 vCPUs (AMD EPYC).", "optB88-vdW single point on a slab, with a search for lower electronic states, 2 runs (116 to 144 atoms): 67 to 90 s each on 16 vCPUs (AMD EPYC).", "RPBE single point on a slab, with a search for lower electronic states, 2 runs (116 to 144 atoms): 59 to 66 s each on 16 vCPUs (AMD EPYC).", "rev-vdW-DF2 force constants of an adsorbate by finite differences in the DFT code, 5 runs (144 atoms): 1,661 to 6,333 s each on 16 vCPUs (AMD EPYC, Intel Xeon)."]}